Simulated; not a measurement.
{"formula": "Mn5Al8", "space_group": "R3m", "property": "magnetic ground state among collinear orders", "method": {"name": "r²SCAN", "program": "dft", "known_error": "On metals of V to Ni other than oxides and halides in our tests, it told rightly whether a magnet has a net moment or is an antiferromagnet in 82 of 96, made strong magnets' net moments 14% too large on average, and gave moments to 13 of 22 that have no magnetic order."}, "notes": ["The moments are spins alone, and a site's is that within a sphere whose radius is about 0.4 of its atom's shortest bond.", "A label such as Mn1 counts that element's sites, in the structure's order.", "Moments that are too large can reverse the polarisation's sign, as they do in iron.", "A real form can lie above another if it is made at high pressure or temperature. DFT can also misrank two forms, as r²SCAN puts rutile above anatase, and hcp Co above bcc.", "In our tests r²SCAN made most magnetic metals' net moments too large, a few by over half. A weak moment can be several times too large, and even a large one may not be real.", "r²SCAN's large moments on Mn made several metals' volumes over 5% too large in our tests."], "caution": "Some of these results are doubtful; see the notes after them.", "structure": {"cell": {"a": 12.851, "c": 7.891}, "sites": [["Mn", "3a", 0, 0, 0], ["Mn", "9b", 0.0784, 0.9216, 0.77], ["Mn", "9b", 0.1162, 0.8838, 0.1019], ["Mn", "9b", 0.2153, 0.7847, 0.6256], ["Al", "3a", 0, 0, 0.536], ["Al", "9b", 0.1175, 0.8825, 0.4488], ["Al", "9b", 0.2152, 0.7848, 0.2704], ["Al", "9b", 0.2613, 0.7387, 0.9252], ["Al", "18c", 0.0009, 0.3766, 0.5301]], "relaxed_in": "r²SCAN", "starting_structure": "a calculated one from the Materials Project"}, "values": {"magnetic_order": "ferrimagnetic", "kind_of_order_is_decided_in_this_method": true, "net_moment_μB_per_formula_unit": 3.65, "magnetisation_T": 0.23, "site_moments_μB": {"Mn1": -3.06, "Mn2": [3.29, 3.18], "Mn3": [2.86, -2.64], "Mn4": [3.06, -2.93], "Al1": -0.05, "Al2": -0.03, "Al3": -0.03, "Al4": [0.07, 0.01], "Al5": [0.05, -0.05, 0.0]}, "spin_polarisation_at_fermi_level_percent": -19, "list_of_orders": [{"order": "the ground state's order (spins opposed in all of the Mn1–Mn2 pairs at 2.53 Å, 2/3 of the Mn1–Mn4 pairs at 2.65 Å, 2/3 of the Mn2–Mn3 pairs at 2.66 Å and 1/3 of the Mn2–Mn4 pairs at 3.14 Å)", "energy_meV_per_magnetic_atom": -25}, {"order": "spins opposed in all of the Mn1–Mn2 pairs at 2.53 Å, all of the Mn1–Mn4 pairs at 2.65 Å, none of the Mn2–Mn3 pairs at 2.66 Å and all of the Mn2–Mn4 pairs at 3.14 Å", "energy_meV_per_magnetic_atom": -19.4}, {"order": "spins opposed in none of the Mn1–Mn2 pairs at 2.53 Å, none of the Mn1–Mn4 pairs at 2.65 Å, none of the Mn2–Mn3 pairs at 2.66 Å and all of the Mn2–Mn4 pairs at 3.14 Å", "energy_meV_per_magnetic_atom": -9.9}, {"order": "spins opposed in all of the Mn1–Mn2 pairs at 2.53 Å, all of the Mn1–Mn4 pairs at 2.65 Å, none of the Mn2–Mn3 pairs at 2.66 Å and none of the Mn2–Mn4 pairs at 3.14 Å", "energy_meV_per_magnetic_atom": 0}]}, "ground_state": {"method": "r²SCAN", "program": "dft", "energy_above_hull_meV_per_atom": 107}, "notes_on_the_results": {"notes": ["By their coarse meshes of k-points, the list's energies can be several meV off.", "The polarisation is averaged over about 0.1 eV, and is negative since it favours the minority spin.", "Another structure of this formula, one built by analogy with a form of Fe₅Al₈, in space group I-43m, lies 95 meV per atom below the crystal.", "Spins are opposed in all of the Mn1–Mn2 pairs at 2.52 Å and in 2/3 of the Mn1–Mn4 pairs at 2.65 Å.", "This is the lowest state found from 81 collinear starts. The list's distances and energies, per Mn, are from rougher runs with fewer k-points, on the structure relaxed from parallel spins. With the two compared states relaxed and with the full k-points, this state lies 44 meV per Mn below the state that parallel spins led to. Some spins of a parallel start turned over by themselves, so there is no relaxed parallel state to compare with. The list leaves out further states, from −3.6 up.", "By our own fit to the orders' energies, the couplings compete. So a non-collinear order, which this search leaves out, is likely to be lower.", "In its magnetic order, a distortion strains the crystal by up to 0.8% and shifts atoms by up to 0.05 Å, which is averaged out in the structure that is given."]}}